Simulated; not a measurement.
{"formula": "Ti2Fe3Ge2", "space_group": "R3m", "property": "electric field gradients and quadrupole couplings", "method": {"name": "r²SCAN", "program": "dft", "known_error": "In our tests on 74 crystals, none a known magnet or with a U, 83 quadrupole couplings lay typically 10% from the measured ones, but small ones can be far off, and in four salts with nearly degenerate d orbitals Fe's Mössbauer splittings were mostly 1.6 to 3 times too large."}, "notes": ["The gradients are for atoms at rest. Vzz is the tensor's principal value of largest size. A coupling is the size of eQVzz/h, for the isotope's tabulated quadrupole moment Q (Stone, IAEA, INDC(NDS)-0833, 2021). A site's number counts its element's sites in the structure's order.", "The gradients are those of the magnetic state, whose order, uneven filling of the orbitals or slight distortion can give a site a gradient or an asymmetry that the structure's symmetry forbids. Where it makes a site's atoms differ, the largest is given. An NQR line leaves out the hyperfine field of that order, which would split it.", "The remaining notes are on the crystal's structure and ground state.", "r²SCAN puts the magnetic metals Cr, Fe and Co too low in energy beside many of their compounds, so one that has been made can seem unstable, most of all where that element is among its competing phases.", "r²SCAN can give a metal moments that are too large, or that the real one lacks, and can choose the wrong order."], "caution": "The crystal's structure or ground state is in some doubt; see the notes after the results.", "values": {"sites": {"Ti1": {"Vzz_1e21_V_per_m2": -5.4, "asymmetry": 0.0, "Vzz_axis": "along c (towards a neighbouring Fe)", "isotope": "49Ti", "quadrupole_coupling_size_MHz": 32.3, "highest_NQR_line_MHz": 6.92}, "Ti2": {"Vzz_1e21_V_per_m2": 4.19, "asymmetry": 0.0, "Vzz_axis": "along c (towards a neighbouring Fe)", "isotope": "49Ti", "quadrupole_coupling_size_MHz": 25.0, "highest_NQR_line_MHz": 5.36}, "Fe1": {"Vzz_1e21_V_per_m2": 1.8, "asymmetry": 0.0}, "Fe2": {"Vzz_1e21_V_per_m2": -4.25, "asymmetry": 0.0}, "Fe3": {"Vzz_1e21_V_per_m2": -0.97, "asymmetry": 0.0}, "Ge1": {"Vzz_1e21_V_per_m2": 2.54, "asymmetry": 0.0, "isotope": "73Ge", "quadrupole_coupling_size_MHz": 12.0, "highest_NQR_line_MHz": 2.01}, "Ge2": {"Vzz_1e21_V_per_m2": -1.71, "asymmetry": 0.0, "isotope": "73Ge", "quadrupole_coupling_size_MHz": 8.08, "highest_NQR_line_MHz": 1.35}}}, "structure": {"cell": {"a": 4.077, "c": 19.549}, "sites": [["Ti", "3a", 0, 0, 0], ["Ti", "3a", 0, 0, 0.4841], ["Fe", "3a", 0, 0, 0.1236], ["Fe", "3a", 0, 0, 0.6141], ["Fe", "3a", 0, 0, 0.8714], ["Ge", "3a", 0, 0, 0.2468], ["Ge", "3a", 0, 0, 0.741]], "relaxed_in": "r²SCAN", "starting_structure": "a calculated one from the Open Quantum Materials Database"}, "ground_state": {"method": "r²SCAN", "program": "dft", "energy_above_hull_meV_per_atom": 190, "magnetic_order": "ferromagnetic", "kind_of_order_is_decided_in_this_method": false}, "notes_on_the_results": {"notes": ["At Fe1, Fe2, Fe3, Ge1 and Ge2, a coarser mesh of k-points may change the gradient by up to a quarter, or by 0.04 × 10²¹ V/m² where it is small.", "The remaining notes are on the crystal's structure and ground state.", "The magnetic order is undecided, since the lowest states are too close to rank with confidence."]}, "run_times": {"this_property": ["r²SCAN single point with electric field gradients, 2 runs (7 atoms, spin-polarised): 72 s (2,048 k-points) and 81 s (4,000 k-points) on 16 vCPUs."]}}